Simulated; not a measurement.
{"formula": "Na2Co2MnO6", "space_group": "C2/m", "property": "effective masses", "method": {"name": "r²SCAN+U without spin–orbit coupling or phonons, as the bare bands' conductivity masses, averaged over each edge's carriers at 300 K", "program": "The DFT code and BoltzTraP2 26.3.1"}, "notes": ["A carrier's mass is the harmonic mean over directions.", "The distance to the next band is the least at one k-point, among the states within 0.1 eV of the edge.", "A density-of-states mass is that of one band with both spins which would hold as many carriers.", "The moments are held in their order, which a real crystal may have lost at 300 K. Another order, even of nearly the same energy, can halve or double a heavy mass.", "These masses can depend strongly on the U, and with the same U two codes differed by a quarter in one of our tests. Real carriers in such a crystal may hop as small polarons, which are left out.", "Coordinates of k are in the reciprocal axes of the conventional cell.", "The remaining notes are on the crystal's structure and ground state.", "In our tests on oxides, the gap in r²SCAN with a U missed measured ones by 0.5 eV on average, and was about as often too wide as too narrow.", "r²SCAN+U can choose the wrong magnetic order, or give one to a crystal that really has none."], "caution": "Some of these results are doubtful; see the notes after them.", "values": {"electron_mass_mₑ": 2.6, "electron_masses_by_direction_mₑ": {"at 19° from the normal to the bc plane": 1.9, "along b": 3.1, "at 19° from c": 3.3}, "electron_density_of_states_mass_mₑ": 3.2, "effective_density_of_conduction_states_at_300_K_per_cm3": 1.5e+20, "conduction_bottom_at": "near k = (0.24, 0.88, 0.26)", "distance_to_the_next_conduction_band_of_its_spin_eV": 0.13, "distance_to_the_conduction_bottom_of_the_other_spin_eV": 0.48, "hole_mass_mₑ": 3.8, "hole_masses_by_direction_mₑ": {"at 18° from [10−1]": 3.3, "at 9° from [101]": 3.8, "along b": 4.5}, "hole_density_of_states_mass_mₑ": 6.4, "effective_density_of_valence_states_at_300_K_per_cm3": 4.1e+20, "valence_top_at": "near k = (0.31, 0.02, −0.58)", "distance_to_the_next_valence_band_of_its_spin_eV": 0.1, "distance_to_the_valence_top_of_the_other_spin_eV": 0.14}, "structure": {"cell": {"a": 4.909, "b": 8.512, "c": 5.642, "beta": 107.43}, "sites": [["Na", "4g", 0, 0.1692, 0], ["Co", "4h", 0, 0.3341, 0.5], ["Mn", "2c", 0, 0, 0.5], ["O", "4i", 0.2651, 0, 0.314], ["O", "8j", 0.2278, 0.1671, 0.6849]], "relaxed_in": "r²SCAN+U (U = 2.3 eV on Co and 1.7 eV on Mn)", "starting_structure": "a guess, made by putting other elements into another crystal's structure, and relaxing or resizing it with learned potentials"}, "ground_state": {"method": "r²SCAN+U", "program": "dft", "energy_above_hull_meV_per_atom": 0, "magnetic_order": "ferromagnetic", "kind_of_order_is_decided_in_this_method": false}, "notes_on_the_results": {"notes": ["The remaining notes are on the crystal's structure and ground state.", "The magnetic order is undecided, since the lowest states are too close to rank with confidence.", "The gap depends on the order: in r²SCAN+U and on the same k-points, another state, with opposed spins and no net moment, has a gap that is 0.25 eV wider."], "on_the_method": {"known_error": "We have no test on magnets or on bands as narrow as its holes', whose masses depend strongly on the functional and the U, and whose real carriers often hop as small polarons."}}, "run_times": {"this_property": ["r²SCAN+U single point with band energies, 6 runs (11 atoms, 384 k-points, spin-polarised): from 14 s (bands at 2 k-points) to 43 s (bands at 320 k-points) on 16 vCPUs, summing to 2.8 min.", "BoltzTraP2, band interpolation and Boltzmann transport (11 atoms, 10 bands, 619 irreducible k-points): 14 s on 4 vCPUs (AMD EPYC).", "Together these used 46 vCPU-minutes."]}}